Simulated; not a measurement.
{"formula": "KF", "space_group": "Fm-3m", "property": "the electronic and static permittivities, Born charges and optical vibrations at Γ", "method": {"name": "the dielectric response, starting from the crystal as relaxed in r²SCAN+D4", "program": "our DFT code", "run_in": "r²SCAN+D4", "as_run": ["Our DFT code calculated the response to a field by perturbation theory in r²SCAN, and the vibrations at Γ from displacements in r²SCAN+D4, for the relaxed crystal."], "by_quantity": ["birefringence: r²SCAN, of the electrons alone, at long wavelengths; in size", "electronic permittivity: r²SCAN", "refractive index: r²SCAN, of the electrons alone, at long wavelengths"], "in_general": "Perturbation theory gives the electronic permittivity and, except in most magnets, the Born charges. Where it can't take the ground state's functional, another stands in. Harmonic vibrations give the ions' part. Against measurements, r²SCAN's electronic permittivity was typically 5% off (HSE06's 2%), at worst 31% high or 66% low, and the top frequency 3%. Across 120 crystals, r²SCAN's static permittivity was typically 4% off below 20, and 21% above. Our DFT code gives the electrons' response and force constants. A repeat uses VASP. Our own scripts take slopes where runs give only forces or Berry phases, impose symmetry and sum rules, find the modes, and apply Gonze and Lee's formulas."}, "notes": ["Our DFT code calculated the response to a field by perturbation theory in r²SCAN, and the vibrations at Γ from displacements in r²SCAN+D4, for the relaxed crystal."], "values": {"electronic_permittivity": "1.94 (in r²SCAN)", "static_permittivity": 5.4, "refractive_index": "1.393 (in r²SCAN)", "birefringence": "0 (in r²SCAN)", "lowest_optical_vibration_at_Γ_in_cm⁻¹": 197, "highest_vibration_at_Γ_without_the_longitudinal_shift_in_cm⁻¹": 197, "highest_vibration_at_Γ_with_the_longitudinal_shift_in_cm⁻¹": 327}, "structure": {"cell": {"a": 5.306}, "sites": [["K", "4a", 0, 0, 0], ["F", "4b", 0.5, 0.5, 0.5]], "relaxed_in": "r²SCAN+D4", "starting_structure": "a measured one from the Crystallography Open Database"}, "notes_on_the_results": {"notes": ["Electronic permittivity ε∞, with the ions held: 1.94. Well below the gap and above the vibrations, the mean gives a refractive index of 1.393.", "Born charges in e, as means over directions: K +1.13, F −1.13.", "Static permittivity, with the ions free and the cell held: 5.36. The ions' part comes from the vibration at 197 cm⁻¹, whose kinetic energy is 67% F and 33% K.", "Optical vibrations at Γ, without the longitudinal shift, in cm⁻¹: 197* (×3). Those marked * are infrared-active. With the field that a long polar wave brings, the highest frequency in any direction is 327 cm⁻¹."]}, "run_times": {"this_calculation": ["Our DFT code, r²SCAN+D4 finite-difference Γ-point phonons with their ground state (2 atoms, 6×6×6 k-mesh): 6 s on 4 vCPUs (Intel Xeon).", "Our DFT code, r²SCAN DFPT permittivity and Born charges with their ground state (2 atoms, 6×6×6 k-mesh): 2 s on 4 vCPUs (Intel Xeon).", "Together these used 32 vCPU-seconds."]}}